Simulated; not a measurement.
{"film": "amorphous In–Ga–Zn oxide (In:Ga:Zn = 1:4:1)", "defect": "one added H", "method": "Plane-wave PAW DFT in VASP 6.6.1, with the potentials In_d, Ga_d_GW, Zn, O and H, at 450 eV, in a periodic amorphous cell of about 72 metal atoms, made self-consistent at the one k-point (¼, ¼, ¼). Each run begins with a rough one in PBEsol, which in a charged cell gives a BRMIX warning, as it starts from neutral atoms. Every run is a single point at a structure that r²SCAN relaxed in our DFT code, in a cell that a learned potential had quenched. A defect's structure is a minimum from a search about one site. It needn't be the lowest there, nor its charge the stable one. The cell has one defect for about 100 O, and a uniform background cancels any charge. Its O are matched to the perfect film's by the least movement, which also names any vacant site, and a distance from the defect is from the nearest of that site and its H. The O K edge is the absorption of X-rays by one O's 1s electron, in the dipole approximation, as the mean of three polarisations. The cell is made self-consistent, without spin, with a whole 1s electron or half of one taken from that O and from the cell, in the meta-GGA r²SCAN or LAK. With that density held, the empty levels are found at four special k-points. A line's energy is its level, plus the cost in total energy of the whole hole in the same functional, plus one constant for each method, which puts crystalline ZnO's highest peak at 537.6 eV, the median of seven published spectra, which span 1.1 eV. Lines are Gaussians, 1 eV wide at half height, and there are no vibrations or excitations of a second electron. Everything is for 528 to 548 eV. The edge is where the cross-section first reaches 0.25 Mb, the mean energy is weighted by it, and a peak is a maximum that stands out by 3% of the highest. An initial-state shift is the depth of r²SCAN's 1s level with no hole, less the mean in the perfect cell. For that, the levels of the half of the atoms that lie furthest from the defect are aligned with the perfect cell's. The O is the hydroxyl's, or at a vacancy the one within 4 Å whose level the vacancy changes most, up or down. It's compared with the O at the same site of the perfect film. A film's spectrum would be the mean over all its O. The initial-state shifts aren't corrected for the charged defect's periodic images or background. In, Ga and Zn count as bonded to O within 2.65, 2.35 and 2.5 Å, and to H within 2.45, 2.2 and 2.25, and H to O within 1.3.", "film's_making": "The film is modelled by 8 cubic, periodic and stoichiometric cells of 174 atoms, with no surface and no hydrogen of their own. A learned potential cooled each from a melt, at 10 K/ps from 1,900 to 700 K, at no pressure. r²SCAN relaxed the cells to zero pressure, though a cube keeps a shear stress of about 1 GPa, and aged them: it put a vacancy (neutral, and +2) or a proton at each O, or a hydride beside each metal atom, relaxed, undid that and relaxed again, and kept any form that was over 0.04 eV lower with no O–O or metal–metal bond. A wider search can still find lower ones. A sputtered or ALD film isn't made so, and its structure may differ.", "known_errors": "At three sites in r²SCAN with a whole hole, a 3×3×3 mesh in place of the four k-points changed the cross-section by 1% on average, and moved the edge and peaks by at most 0.1 eV, though a faint peak can come or go. No larger cell was tried, and no second code has repeated a spectrum.", "lab_check": "Six measured peaks of crystalline β-Ga₂O₃, In₂O₃ and Mg(OH)₂ were compared with our nearest ones. On the scale that we had fixed beforehand, from the highest peaks of ZnO and MgO, r²SCAN's with a whole hole were 1.0 eV off on average, or 30% of the peaks' spacing, which misses our bar of 15%. That matched different peaks of MgO, so after seeing the spectra we set the scale here on ZnO alone. On it the miss is 0.5 eV (15%) with a whole hole in either functional, which is no fresh test. Half a hole does as well on the oxides, but gives no separate first peak in the hydroxide. The heights weren't checked, and we found no measured spectrum of a film like these or of a defect.", "series": "O K edges: added H atoms in amorphous In–Ga–Zn oxide (In:Ga:Zn = 1:4:1)", "cell": {"name": "cell 8, site 82", "atoms_with_no_defect": "In12 Ga48 Zn12 O102", "side_Å": 12.8, "film's_density_g/cm³": 5.53}, "charge": "+1", "hydrogen_is": "a hydroxyl", "atoms_within_4_Å_of_the_defect_or_described_below,_by_their_numbers_in_this_cell,_xyz_in_Å": "H 174: 0.00 0.00 0.00; O 82: 0.00 0.97 -0.24; O 93: -0.03 -1.29 0.95; Ga 33: -1.52 1.53 0.91; Ga 59: 1.72 1.58 0.37; Ga 35: 1.74 -1.28 1.67; O 128: -0.43 1.32 2.41; O 121: 2.33 -0.70 -1.40; O 168: 2.52 0.33 1.43; Ga 37: -0.84 -0.69 2.82; Ga 25: -0.62 -2.94 0.37; O 106: -2.18 -1.54 -1.60; Ga 16: 1.63 0.74 -2.58; O 90: -2.44 -0.01 2.09; O 88: 2.39 1.96 -1.29; O 136: -3.07 1.48 -0.10; O 84: -1.96 0.80 -2.69; Ga 26: -3.20 0.09 -1.35; Zn 69: 1.47 -2.32 -2.16; O 133: -0.97 3.42 0.68; O 137: 0.16 -3.46 -1.21; O 108: 0.85 -0.80 -3.47; O 139: 0.88 -1.24 3.34; In 2: -1.23 -1.08 -3.41; O 153: 0.51 2.13 -3.24; O 105: 1.91 3.03 1.57", "O": "atom 82", "is": "a hydroxyl's O", "neighbours_(and_how_many_O_each_metal_has)": "Ga at 1.93 Å (4 O), Ga at 1.98 Å (5 O); H at 1.003 Å", "from_the_defect_Å": 1.0, "in_the_perfect_film": "Ga at 1.84 Å (4 O), Ga at 1.87 Å (4 O), Ga at 2.13 Å (6 O)", "moved_from_there_Å": 0.52, "initial-state_shift_in_r²SCAN_eV": 0.73, "of_which_the_change_from_the_perfect_film_eV": 1.07, "absorption_in_the_perfect_film": {"cross-section_in_Mb_at_every_0.5_eV_from_528_eV": {"r²SCAN, whole hole": "0.00 0.00 0.00 0.00 0.00 0.00 0.02 0.06 0.15 0.33 0.63 0.97 1.16 1.15 0.87 0.64 0.67 0.78 0.83 0.75 0.67 0.62 0.64 0.67 0.64 0.65 0.69 0.68 0.57 0.42 0.33 0.29 0.31 0.36 0.38 0.36 0.34 0.35 0.36 0.35 0.35", "r²SCAN, half a hole": "0.00 0.00 0.00 0.00 0.00 0.01 0.03 0.08 0.14 0.25 0.45 0.69 1.03 1.16 0.99 0.84 0.82 0.92 0.96 0.91 0.81 0.73 0.77 0.80 0.82 0.78 0.80 0.92 0.82 0.59 0.44 0.40 0.42 0.45 0.44 0.40 0.40 0.42 0.41 0.40 0.38", "LAK, whole hole": "0.00 0.00 0.00 0.00 0.00 0.00 0.02 0.07 0.16 0.34 0.64 0.95 1.12 1.11 0.85 0.64 0.66 0.75 0.79 0.73 0.65 0.59 0.60 0.65 0.62 0.63 0.67 0.67 0.57 0.43 0.34 0.29 0.31 0.36 0.38 0.35 0.33 0.34 0.35 0.34 0.33"}, "peaks_in_eV_(and_Mb)": {"r²SCAN, whole hole": "534.2 (1.19), 536.9 (0.83), 541.2 (0.69), 544.9 (0.38)", "r²SCAN, half a hole": "534.4 (1.16), 536.8 (0.96), 540.0 (0.82), 541.6 (0.92), 544.6 (0.46)", "LAK, whole hole": "534.2 (1.15), 536.9 (0.79), 541.2 (0.68), 544.9 (0.38)"}, "edge_eV": {"r²SCAN, whole hole": 532.32, "r²SCAN, half a hole": 532.49, "LAK, whole hole": 532.28}, "mean_energy_eV": {"r²SCAN, whole hole": 538.7, "r²SCAN, half a hole": 539.11, "LAK, whole hole": 538.69}}, "absorption_with_the_defect": {"cross-section_in_Mb_at_every_0.5_eV_from_528_eV": {"r²SCAN, whole hole": "0.00 0.00 0.00 0.00 0.00 0.00 0.00 0.00 0.00 0.02 0.05 0.14 0.30 0.62 1.02 1.12 0.93 0.69 0.70 0.88 1.00 1.12 1.16 1.13 1.18 1.25 1.04 0.76 0.60 0.47 0.39 0.36 0.33 0.29 0.25 0.25 0.30 0.34 0.34 0.37 0.43", "r²SCAN, half a hole": "0.00 0.00 0.00 0.00 0.00 0.00 0.00 0.00 0.01 0.03 0.06 0.12 0.21 0.40 0.70 1.05 1.00 0.72 0.69 0.75 0.83 0.86 0.83 0.83 0.96 1.28 1.67 1.72 1.24 0.83 0.68 0.58 0.48 0.37 0.33 0.36 0.40 0.38 0.40 0.47 0.50", "LAK, whole hole": "0.00 0.00 0.00 0.00 0.00 0.00 0.00 0.00 0.00 0.01 0.05 0.12 0.26 0.55 0.96 1.13 0.99 0.74 0.71 0.87 0.99 1.10 1.13 1.10 1.09 1.14 1.01 0.75 0.61 0.50 0.40 0.36 0.34 0.31 0.27 0.25 0.30 0.34 0.34 0.37 0.42"}, "peaks_in_eV_(and_Mb)": {"r²SCAN, whole hole": "535.4 (1.13), 540.4 (1.26)", "r²SCAN, half a hole": "535.7 (1.10), 541.3 (1.78)", "LAK, whole hole": "535.4 (1.13), 538.8 (1.14), 540.5 (1.14)"}, "edge_eV": {"r²SCAN, whole hole": 533.88, "r²SCAN, half a hole": 534.14, "LAK, whole hole": 533.97}, "mean_energy_eV": {"r²SCAN, whole hole": 539.56, "r²SCAN, half a hole": 540.29, "LAK, whole hole": 539.6}}, "change_from_the_perfect_film_eV": {"edge": {"r²SCAN, whole hole": 1.56, "r²SCAN, half a hole": 1.65, "LAK, whole hole": 1.69}, "mean energy": {"r²SCAN, whole hole": 0.86, "r²SCAN, half a hole": 1.19, "LAK, whole hole": 0.91}}, "run_times": ["r²SCAN ground state, with core levels and field gradients, in VASP, 2 runs (174 to 175 atoms): 690 to 799 s each on 16 vCPUs (AMD EPYC, Intel Xeon).", "r²SCAN single point with a core hole, and its absorption at that density, in VASP, 2 runs (174 to 175 atoms): 2,894 to 2,932 s each on 16 vCPUs (Intel Xeon).", "r²SCAN single point with half a core hole, and its absorption at that density, in VASP, 2 runs (174 to 175 atoms): 2,683 to 3,213 s each on 16 vCPUs (AMD EPYC, Intel Xeon).", "LAK single point with a core hole, and its absorption at that density, in VASP, 2 runs (174 to 175 atoms): 1,508 to 2,419 s each on 16 vCPUs (AMD EPYC, Intel Xeon).", "LAK ground state, with core levels and field gradients, in VASP, 2 runs (174 to 175 atoms): 849 to 918 s each on 16 vCPUs (AMD EPYC)."]}